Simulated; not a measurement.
{"formula": "Sr2FeReO6", "space_group": "C2/m", "property": "magnetic ground state among collinear orders", "method": {"name": "r²SCAN+U (U = 2.5 eV on Fe)", "program": "dft", "known_error": "On oxides and halides with a U in our tests, it told rightly whether a magnet has a net moment or is an antiferromagnet in 158 of 184, missed measured ordered moments by 0.3 μB on average, and gave an order to 10 of 11 that really have none. Its competing phases and elements may have used one too. Put on one zero, their energies agreed within 0.13 meV per atom in nine of ten, but about one magnetic run in fifty ended in another state."}, "notes": ["The moments are spins alone, and a site's is that within a sphere whose radius is about 0.4 of its atom's shortest bond. That holds only a third to three quarters of a 4d or 5d ion's spin.", "The values with spin–orbit coupling rest on a further run, with no atom moved and the spins started along c. All the others leave it out.", "The magnetic orders were compared without spin–orbit coupling, which is strong on Re, and can change which is lowest.", "With a U, an order of the d orbitals can distort a crystal far more than it really does."], "caution": "Some of these results are doubtful; see the notes after them.", "structure": {"cell": {"a": 7.812, "b": 8.083, "c": 5.539, "beta": 134.62}, "sites": [["Sr", "4g", 0, 0.2487, 0], ["Fe", "2c", 0, 0, 0.5], ["Re", "2d", 0, 0.5, 0.5], ["O", "4h", 0, 0.2622, 0.5], ["O", "4i", 0.2148, 0, 0.4181], ["O", "4i", 0.3042, 0, 0.026]], "relaxed_in": "r²SCAN+U (U = 2.5 eV on Fe)", "starting_structure": "a calculated one from the Materials Project"}, "values": {"magnetic_order": "ferrimagnetic", "kind_of_order_is_decided_in_this_method": true, "net_moment_μB_per_formula_unit": 3.0, "magnetisation_T": 0.28, "site_moments_μB": {"Fe": 3.49, "Re": -0.47}, "spin_polarisation_at_fermi_level_percent": -100, "whole_band_gap_of_the_insulating_spin_eV": 2.1, "with_spin_orbit": {"sizes_of_spin_moments_μB": {"Fe": 3.49, "Re": 0.45}, "net_spin_moment_μB_per_formula_unit": 3.04}, "without_it_on_the_same_k_points": {"sizes_of_spin_moments_μB": {"Fe": 3.49, "Re": 0.47}, "net_spin_moment_μB_per_formula_unit": 3.0}, "list_of_orders": [{"order": "parallel spins on Fe with Re opposed", "energy_meV_per_magnetic_atom": 0}, {"order": "spins opposed in all of the Fe–Fe pairs at 5.54 Å, all at 5.56 Å and none at 5.62 Å", "energy_meV_per_magnetic_atom": 72}, {"order": "spins opposed in none of the Fe–Fe pairs at 5.54 Å, none at 5.56 Å and all at 5.62 Å", "energy_meV_per_magnetic_atom": 72}, {"order": "spins opposed in all of the Fe–Fe pairs at 5.54 Å, none at 5.56 Å and half at 5.62 Å", "energy_meV_per_magnetic_atom": 76}]}, "measured": ["Measured on Sr2FeReO6 (double perovskite, I4/m): saturation moment per atom 0.27 μB.", "Measured on Sr2FeReO6 (double perovskite, I4/m): saturation moment per atom 0.26 μB (4.2 K, at 5 T).", "Measured on Sr2FeReO6 (I4/m): saturation moment per atom 0.323 μB (polycrystal, 4 K, extraction magnetometry at 30 T)."], "ground_state": {"method": "r²SCAN+U", "program": "dft", "energy_above_hull_meV_per_atom": 0}, "notes_on_the_results": {"notes": ["By their coarse meshes of k-points, the list's energies can be several meV off.", "The polarisation is averaged over about 0.1 eV, and is negative since it favours the minority spin.", "The crystal's relaxation began in space group I4/m with 10 atoms in the primitive cell, and didn't keep that symmetry.", "The pairs that O bridges at over 140° are Fe–O–Re at 3.91 to 4.04 Å (161 to 180°), all opposed.", "This is the lowest state found from 12 collinear starts. The list's distances and energies, per Fe, are from rougher runs with fewer k-points, on the structure relaxed from parallel spins. With the two compared states relaxed and with the full k-points, the best other state whose large spins aren't parallel lies 65 meV per Fe higher. The list leaves out further states, from +101 up.", "The electrons with a U may settle in several states, and this is the lowest that a search found in this cell. The orbitals with a U have less symmetry than the starting structure, and the atoms were free to follow. A run that starts from free atoms' orbitals, with high parallel spins, ends instead in another metallic state. That lies 11 meV per atom above the lowest state that a search of the orbitals finds, with both on a starting guess that a learned potential had relaxed and DFT hadn't.", "It is a half-metal, with its gap in the majority spin.", "The crystal comes out as a metal with its U, which suits insulators: a U favours moments, and an order of charges or orbitals that would open a gap can be missed."]}}